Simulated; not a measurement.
{"formula": "Ba2CuGe", "space_group": "R3m", "property": "one free layer's structure and bands, and the energy to peel it off the crystal", "method": {"name": "r²SCAN+rVV10", "program": "dft", "known_error": "Layers with moments or a Hubbard U are all but untested against measurement, and in our tests of r²SCAN+rVV10 on others its exfoliation energies lay within the wide scatter of measurements for three crystals and 35% under the one measurement for a fourth, and of gapless layers only graphene has been compared, whose work function it put 0.3 eV too low."}, "notes": ["The layer's values leave out spin–orbit coupling.", "r²SCAN can give a metal moments that the real one lacks, so the layer's may be false, and so may the bands that it has with them.", "The layer was relaxed with about 14 Å of vacuum between its images, keeping its symmetry, and wasn't tested for distortions or unstable vibrations. Its cell is converged to about 0.3% by its stress, with any steps made between relaxations in fixed cells.", "The space group and the ground state are the bulk crystal's, as are the sizes of the errors in the later notes, though their warnings about the method hold for the layer too."], "caution": "Some of these results are doubtful; see the notes after them.", "structure": {"free_layer": {"layer_group_in_its_standard_setting": "p-6m2", "cell": {"a": 4.466, "b": 4.466, "gamma": 120.0}, "columns": ["element", "x", "y", "height_Å"], "atoms": [["Ba", 0.0, 0.0, -2.061], ["Ba", 0.0, 0.0, 2.061], ["Cu", 0.3333, 0.6667, 0.0], ["Ge", 0.6667, 0.3333, 0.0]], "relaxed_in": "r²SCAN+rVV10"}, "bulk_crystal": {"cell": {"a": 4.453, "c": 26.216}, "sites": [["Ba", "3a", 0, 0, 0], ["Ba", "3a", 0, 0, 0.1593], ["Cu", "3a", 0, 0, 0.413], ["Ge", "3a", 0, 0, 0.7464]], "relaxed_in": "r²SCAN+rVV10", "starting_structure": "a calculated one from the Alexandria database"}}, "values": {"exfoliation_energy_meV_per_Å2": 38.0, "exfoliation_energy_meV_per_atom": 163, "layer_band_gap_eV": 0.0, "layer_states_at_fermi_level_per_eV_per_atom": 0.6, "layer_work_function_eV": 2.99, "layer_magnetic_order": "ferromagnetic", "layer_net_moment_μB_per_formula_unit": 0.87, "layer_thickness_between_outermost_nuclei_Å": 4.12, "layer_strain_when_freed_percent": 0.3, "layer_spacing_in_the_crystal_Å": 8.74, "shortest_contact_between_layers_Å": 5.24}, "ground_state": {"method": "r²SCAN+rVV10", "program": "dft", "energy_above_hull_meV_per_atom": 100, "magnetic_order": "none"}, "notes_on_the_results": {"notes": ["Those differ slightly, which adds to the error of any difference between the runs, and can by itself fail a check.", "Unlike the crystal, the free layer has moments, from a start with parallel spins, which alone was tried.", "The shortest contact between the crystal's layers is Ba–Ba, which may be partly a chemical bond, unlike those in the van der Waals crystals of our tests."]}, "run_times": {"this_property": ["r²SCAN+rVV10 single point (4 atoms, 1,352 k-points): 56 s on 4 vCPUs (AMD EPYC).", "r²SCAN+rVV10 single point (4 atoms, 1,352 k-points): 34 s on 16 vCPUs (AMD EPYC).", "r²SCAN+rVV10 single point, 4 runs (4 atoms, 169 k-points, cell with vacuum): from 33 s to 96 s (spin-polarised) on 4 vCPUs (AMD EPYC), summing to 5.0 min.", "r²SCAN+rVV10 relaxation in a fixed cell, 3 runs (4 atoms, 169 k-points, spin-polarised, cell with vacuum): from 53 s (3 steps) to 78 s (4 steps) on 16 vCPUs (AMD EPYC), summing to 3.1 min.", "r²SCAN+rVV10 single point with band energies (4 atoms, 169 k-points, bands at 90 k-points, spin-polarised, cell with vacuum): 45 s on 16 vCPUs (AMD EPYC).", "Together these used 95 vCPU-minutes."]}}